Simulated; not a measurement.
{"formula": "Cs2La2US6", "space_group": "C2/m", "property": "magnetic ground state among collinear orders", "method": {"name": "r²SCAN+rVV10", "program": "dft", "known_error": "On compounds of Ce, Yb and the actinides in our tests, it told rightly whether a magnet has a net moment or is an antiferromagnet in 29 of 41, and gave moments to 30 of 43 that have no magnetic order. Its competing phases and elements may have used any of our builds. Put on one zero, their energies agreed within 0.13 meV per atom in nine of ten, but about one magnetic run in fifty ended in another state."}, "notes": ["The moments are spins alone, and a site's is that within a sphere whose radius is about 0.4 of its atom's shortest bond.", "The values with spin–orbit coupling rest on a further run, with no atom moved and the spins started along c. All the others leave it out. A small change in an actinide's spin doesn't show that the coupling matters little.", "A partly filled 5f shell has several states in r²SCAN, and a calculation can end in one that is up to 0.1 eV per atom above the lowest, with another gap and another ranking of the magnetic orders.", "The moments on uranium are the spins alone, without the orbital moment, which opposes the spin and is usually as large or larger. The real moments on uranium, and their order, may be quite different, or they may vanish.", "The fillings of the 5f orbitals in these states weren't compared, so some of the difference between them may not be a coupling of the spins.", "r²SCAN puts the filled 5f levels of uranium too high and the empty ones too low, so the real gap may be much wider than r²SCAN's."], "caution": "Some of these results are doubtful; see the notes after them.", "structure": {"cell": {"a": 7.316, "b": 12.611, "c": 8.482, "beta": 107}, "sites": [["Cs", "4g", 0, 0.1702, 0], ["La", "4h", 0, 0.3339, 0.5], ["U", "2c", 0, 0, 0.5], ["S", "4i", 0.2513, 0, 0.3194], ["S", "8j", 0.2186, 0.1597, 0.6808]], "relaxed_in": "r²SCAN+rVV10", "starting_structure": "a calculated one from the Alexandria database"}, "values": {"magnetic_order": "antiferromagnetic", "kind_of_order_is_decided_in_this_method": true, "net_moment_μB_per_formula_unit": 0.0, "site_moments_μB": {"U": [1.91, -1.91]}, "with_spin_orbit": {"sizes_of_spin_moments_μB": {"U": 1.77}}, "without_it_on_the_same_k_points": {"sizes_of_spin_moments_μB": {"U": 1.91}}, "list_of_orders": [{"order": "the ground state's order (spins opposed in half of the U–U pairs at 7.27 Å, all at 7.31 Å and none at 8.50 Å)", "energy_meV_per_magnetic_atom": -56}, {"order": "spins opposed in half of the U–U pairs at 7.27 Å, all at 7.31 Å and all at 8.50 Å", "energy_meV_per_magnetic_atom": -56}, {"order": "parallel spins", "energy_meV_per_magnetic_atom": 0}, {"order": "spins opposed in none of the U–U pairs at 7.27 Å, none at 7.31 Å and all at 8.50 Å", "energy_meV_per_magnetic_atom": 0.0}, {"order": "spins opposed in all of the U–U pairs at 7.27 Å, none at 7.31 Å and none at 8.50 Å", "energy_meV_per_magnetic_atom": 0.2}]}, "ground_state": {"method": "r²SCAN+rVV10", "program": "dft", "energy_above_hull_meV_per_atom": 32}, "notes_on_the_results": {"notes": ["By their coarse meshes of k-points, the list's energies can be several meV off.", "Spins are opposed in half of the U–U pairs at 7.29 Å and in all at 7.32 Å. The spins form alternating (110) layers, 6.1 Å apart. With its spins parallel, the net moment is 2.00 μB per formula unit, which counts the spin outside the spheres too.", "This is the lowest state found from seven collinear starts. The list's distances and energies, per U, are from rougher runs with fewer k-points, on the structure relaxed from parallel spins. With the two compared states relaxed and with the full k-points, this state lies 60 meV per U below parallel spins. The list leaves out further states, from +0.2 up.", "In its magnetic order, a distortion strains the crystal by up to 0.2%, which is averaged out in the structure that is given."]}}